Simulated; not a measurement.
{"formula": "ThGeS", "space_group": "I4/mmm", "property": "Seebeck coefficient against doping and temperature", "of": {"carriers": "holes"}, "method": {"name": "Boltzmann equation at a constant relaxation time, on r²SCAN's bands with spin–orbit coupling", "program": "The DFT code and BoltzTraP2 26.3.1", "known_error": "In our tests on six undoped semimetals at 300 K, it had the wrong sign in four, and missed the measured coefficients by 9 to 177 μV/K. In later tests with the DFT code on ScAs and WSi₂, whose bands overlap by over 1 eV, it had the right signs, and missed their small coefficients by up to 7 μV/K. Our only test on a doped crystal whose bands overlap by over 0.1 eV in r²SCAN was Cu₃SbSe₄, which is really a semiconductor, and there it missed measured coefficients by up to 340 μV/K."}, "notes": ["Each mass is that of one parabolic band with as many holes and the same conductivity or Seebeck coefficient. Those are of the holes alone, and count the undoped crystal's own among them.", "While one sign of carrier conducts, the coefficient depends on how the relaxation time changes with energy, and not on its length. The second set of values has scattering in proportion to the density of states, which in doped crystals missed measurements by more, nearly always falling short, and sometimes had the wrong sign. Among undoped semimetals it had the measured sign in CoSi, NbP, NbAs, TaAs and ScAs, but on r²SCAN's bands not in Fe₂VAl.", "Doping only moves the Fermi level in the static crystal's bands, which is crude at 10²¹ per cm³. Phonon drag and polarons are left out, and whether the crystal can be so doped or so heated isn't calculated."], "caution": "Some of these results are doubtful; see the notes after them.", "values": {"net_doping_per_cm3": [1e+18, 1e+19, 1e+20, 1e+21], "seebeck_coefficient_microvolt_per_K": {"300 K": [36, 35, 32, 7], "600 K": [54, 53, 50, 19], "900 K": [52, 52, 50, 27]}, "seebeck_coefficient_with_scattering_by_density_of_states_microvolt_per_K": {"300 K": [37, 37, 36, 15], "600 K": [52, 51, 50, 28], "900 K": [55, 55, 54, 36]}, "seebeck_coefficient_by_axis_microvolt_per_K": {"a": {"300 K": [37, 36, 32, 7], "600 K": [55, 55, 51, 20], "900 K": [53, 53, 51, 28]}, "c": {"300 K": [2, 2, 2, 0], "600 K": [7, 7, 6, -1], "900 K": [9, 9, 8, -1]}}, "conductivity_over_relaxation_time_1e18_per_ohm_m_s": {"300 K": [380, 380, 390, 480], "600 K": [350, 350, 360, 460], "900 K": [340, 340, 350, 430]}, "conductivity_over_relaxation_time_by_axis_1e18_per_ohm_m_s": {"a": {"300 K": [550, 550, 570, 710], "600 K": [510, 510, 530, 670], "900 K": [490, 490, 510, 630]}, "c": {"300 K": [33, 33, 33, 33], "600 K": [32, 32, 32, 33], "900 K": [31, 31, 31, 32]}}, "undoped_seebeck_coefficient_microvolt_per_K": {"300 K": 36, "600 K": 54, "900 K": 52}, "undoped_seebeck_coefficient_with_scattering_by_density_of_states_microvolt_per_K": {"300 K": 37, "600 K": 52, "900 K": 55}, "undoped_seebeck_coefficient_by_axis_microvolt_per_K": {"a": {"300 K": 37, "600 K": 55, "900 K": 53}, "c": {"300 K": 2, "600 K": 7, "900 K": 9}}, "undoped_conductivity_over_relaxation_time_1e18_per_ohm_m_s": {"300 K": 380, "600 K": 350, "900 K": 340}, "undoped_conductivity_over_relaxation_time_by_axis_1e18_per_ohm_m_s": {"a": {"300 K": 550, "600 K": 510, "900 K": 490}, "c": {"300 K": 33, "600 K": 32, "900 K": 31}}, "undoped_carriers_of_each_sign_per_cm3": {"300 K": 8.9e+20, "600 K": 9.1e+20, "900 K": 9.8e+20}, "fermi_level_below_the_valence_band_top_eV": {"300 K": [0.15, 0.15, 0.16, 0.25], "600 K": [0.15, 0.15, 0.16, 0.26], "900 K": [0.15, 0.15, 0.16, 0.26]}, "conductivity_mass_in_electron_masses": {"300 K": [0.076, 0.077, 0.079, 0.11], "600 K": [0.087, 0.087, 0.089, 0.12], "900 K": [0.1, 0.1, 0.1, 0.13]}, "seebeck_mass_in_electron_masses": {"300 K": [1.3, 1.3, 1.2, 0.42], "600 K": [1.2, 1.2, 1.1, 0.58], "900 K": [1.0, 1.0, 0.97, 0.63]}, "highest_power_factor_over_relaxation_time_1e10_W_per_m_K2_s": {"300 K": 48, "600 K": 100, "900 K": 91}, "doping_at_that_power_factor_per_cm3": {"300 K": 1e+17, "600 K": 1e+17, "900 K": 1e+17}, "seebeck_coefficient_at_that_power_factor_microvolt_per_K": {"300 K": 36, "600 K": 54, "900 K": 52}, "overlap_of_these_bands_eV": 1.07}, "structure": {"cell": {"a": 3.967, "c": 17.165}, "sites": [["Th", "4e", 0, 0, 0.1391], ["Ge", "4c", 0, 0.5, 0], ["S", "4e", 0, 0, 0.3122]], "relaxed_in": "r²SCAN", "starting_structure": "a measured one from the Crystallography Open Database"}, "ground_state": {"method": "r²SCAN", "program": "dft", "energy_above_hull_meV_per_atom": 0, "magnetic_order": "none"}, "notes_on_the_results": {"notes": ["The undoped crystal's own electrons and holes change the coefficient by 10 μV/K or more up to 10²¹ per cm³ at 300 K, up to 10²¹ at 600 K and up to 10²¹ at 900 K, and the second set's often at heavier doping and lower temperature too. Those values hang on the overlap, and on giving electrons and holes the same relaxation time. r²SCAN can close a real gap. HSE06 gives these bands no gap.", "The bands have an overlap of 1.07 eV, against an overlap of 1.03 eV without spin–orbit coupling. A narrow gap or an overlap can change much with the method, and these results with it. r²SCAN puts empty f bands too low and filled ones too high, so these results would be unreliable if the narrow f bands of Th lay near a band edge, which this calculation doesn't tell.", "Within 0.3 eV of their top, the valence bands have maxima at a point near k = (0.22, 0.22, 0.33) (8 valleys), at a point near k = (0.25, 0.2, 0.72) (16 valleys, 0.02 eV lower), at a point near k = (0.31, 0.15, 0.9) (8 valleys, 0.02 eV lower), at a point near k = (0.43, 0.07, 1) (8 valleys, 0.07 eV lower) and further off at other points. Here k is in the reciprocal axes of the conventional cell. Valleys with a barrier of under 15 meV between them count as one.", "BoltzTraP2 interpolated the bands from 799 k-points that symmetry leaves distinct, and misses further points in and around the overlap by about 7 meV.", "If the real crystal has a gap, even HSE06 may leave it too narrow or closed, since the structure was relaxed without one, which can move the bonds that set it.", "The undoped values hang on the overlap, and the coefficient above all on the assumption that electrons and holes have the same relaxation time.", "The values without an axis are for grains of all orientations side by side. It can conduct under 5% as well along c as it does at best, so the coefficient there is of little use, and a few carriers of the other sign can set it.", "The highest power factor is sought among the dopings of 10¹⁷ to 10²¹ per cm³ that give the coefficient the carriers' own sign, and leave the Fermi level within 0.5 eV of the overlap. At 300, 600 and 900 K it is still rising at one of those limits. At 300, 600 and 900 K its coefficient is under 100 μV/K in size, so the carriers' own conduction of heat would leave a poor thermoelectric.", "The remaining notes are on the crystal's structure and ground state.", "Learned potentials relaxed some other structures of this formula and put them higher, and DFT didn't calculate them, so one may still be lower."]}, "run_times": {"this_property": ["r²SCAN+SOC single point with band energies, 4 runs (6 atoms, 512 k-points): from 11 s (bands at 48 k-points) to 33 s (bands at 270 k-points) on 16 vCPUs (AMD EPYC), summing to 85 s.", "BoltzTraP2, band interpolation and Boltzmann transport (6 atoms, 7 bands, 799 irreducible k-points): 27 s on 4 vCPUs (Intel Xeon).", "BoltzTraP2, band interpolation and search for valleys (6 atoms, 7 bands, 799 irreducible k-points): 24 s on 4 vCPUs (Intel Xeon).", "Together these used 26 vCPU-minutes."]}}